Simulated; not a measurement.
{"formula": "VB2", "space_group": "P6/mmm", "property": "relaxed structure and ground state", "method": {"name": "vdW-DF3-opt2", "program": "VASP 6.6.1", "in_general": "The crystal is relaxed with density functional theory in VASP, a plane-wave PAW code, using vdW-DF3-opt2, a nonlocal van der Waals functional, with spin. DFT starts from a learned potential's guess (PET-MAD or PET-OMat) where that lies near the starting structure, and from the starting structure too where the guess goes far. A few collinear magnetic orders are tried wherever a moment survives, and the relaxation keeps the starting symmetry unless such an order lowers it. All this is at 0 K, for perfectly ordered crystals, without zero-point energy, spin–orbit coupling or a Hubbard U. VASP gives the energies, forces and stresses, and our own optimiser moves the atoms and the cell, with the stress corrected for the finite cutoff."}, "structure": {"cell": {"a": 2.986, "c": 3.014}, "sites": [["V", "1a", 0, 0, 0], ["B", "2d", "1/3", "2/3", 0.5]], "relaxed_in": "vdW-DF3-opt2", "starting_structure": "a measured one from the Crystallography Open Database", "before_relaxation": {"space_group": "P6/mmm", "cell": {"a": 2.998, "c": 3.056}, "sites": [["V", "1a", 0, 0, 0], ["B", "2d", "1/3", "2/3", 0.5]]}}, "values": {"volume_Å3_per_atom": 7.76, "density_g_per_cm3": 5.18, "formation_energy_eV_per_atom": -0.756, "band_gap_eV": 0.0, "magnetic_order": "none"}, "measured": ["Measured at 295 K: a = 2.998 Å and c = 3.056 Å (Terlan et al., Acta Crystallographica B, 2015; COD 2107290). The relaxed volume is 2.2% smaller."], "notes_on_the_results": {"notes": ["Relaxed VB₂: space group P6/mmm, 3 atoms in the primitive cell, 7.76 Å³ per atom, 5.18 g/cm³", "Neighbours: V has 12 B at 2.29 Å and 8 V (6 at 2.99 and 2 at 3.01 Å). B has 3 B at 1.72 Å and 6 V at 2.29 Å.", "Formation energy: −0.756 eV per atom, from bcc V (space group Im-3m) and α-rhombohedral B (space group R-3m).", "Magnetism: no moments. No lower state came from starting with parallel or opposed spins.", "Band gap (vdW-DF3-opt2): none, so it is a metal. The density of states at the Fermi level, averaged over about 0.1 eV, is 0.42 per eV per atom."]}, "run_times": {"this_calculation": ["VASP, vdW-DF3-opt2 single point, 11 runs (light settings): from 10 s (3 atoms, 1,452 k-points) to 42 s (6 atoms, 594 k-points, spin-polarised) on 16 vCPUs, summing to 3.9 min.", "The learned potential PET-OMat, finite-difference Hessian to precondition DFT's relaxation, 2 runs (3 atoms): 11 s each on 4 vCPUs (AMD EPYC).", "VASP, vdW-DF3-opt2 relaxation, 2 runs (3 atoms, 3 steps): 37 s (10×10×10 k-mesh) and 99 s (18×18×18 k-mesh) on 16 vCPUs.", "VASP, vdW-DF3-opt2 single point with band energies (3 atoms, 13×13×13 k-mesh, bands at 340 k-points): 30 s on 16 vCPUs (AMD EPYC).", "Together these used 1.8 vCPU-hours."]}}